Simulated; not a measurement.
{"material": "VAu₂ on 6H-SiC(0001)", "family": "contacts to silicon carbide", "design": {"semiconductor": "6H-SiC", "face": "(0001)", "contact": "VAu2"}, "name": "VAu₂ on 6H-SiC(0001)", "semiconductor": "6H-SiC", "semiconductor_face": "(0001)", "contact": "VAu2", "contact_structure": "relaxed from COD 1510476", "contact_space_group": "Cmcm", "spin": "none, so any magnetic order is left out", "terminating_element": null, "segregated_element": null, "method": "Periodic cells of alternating semiconductor and contact, each with two interfaces and its own orientation of the contact, which takes the strain. The learned potential PET-MAD chose each cell's endings and arrangement. Our DFT code then relaxed all but the semiconductor's middle in r²SCAN (PAW, 480 eV). A barrier joins r²SCAN's Fermi level to the bulk's HSE06 band edges through the electrostatic potential in that middle, with spin–orbit coupling in the valence edge. It is the named face's, and the interface energy is the mean of that face's and the opposite one's. The interface energy is against the bulk semiconductor and the strained contact, whose strain energy is the learned potential's, at the chemical potentials given, which are in the middle of any range that is left free, and against the pure element for any added atoms. That with no reservoir has each cell at the potentials that favour it least, of those that the two crystals allow. A relaxation has settled once its forces are under 0.12 eV/Å and the next step promises under 0.03 eV, or once they are under 0.35 eV/Å and two steps have gained under 0.03 eV.", "check_against_measurements": {"summary": "This method failed its comparison with measurements on such contacts. Against 8 published barriers of cleanly laid or reacted contacts on bare 6H-SiC, it was 0.39 eV off (root mean square), and 0.18 eV too high on average. Seven more, on oxygen-covered 3C-SiC, were 0.71 eV too low. Over all 15, the difference between two contacts was 0.51 eV off, which is worse than the 0.41 eV of predicting none, and had the right sign in only 12 of 23 pairs that differ by 0.2 eV or more. Most compounds, and interface energies, are unchecked. The calculated gaps are 0.11 to 0.14 eV under the measured ones in Hara's thesis (Kyoto University). So these values are this method's, and aren't known to be a real contact's.", "properties": {}}, "notes": ["with one cell, the barrier is that of the arrangement found, and another search could give a different one", "on this polar face the barrier is rough, as the potential's slope in the semiconductor's middle is followed in a straight line to the face", "every interface is clean and at 0 K; the search lets the outer 3 to 4 Å of each crystal mix, which for a reactive metal can take up most or all of the contact, as that may be only 11 Å thick", "the search is short and can miss the lowest arrangement, and the barriers have no image lowering or band bending", "the k-mesh is shifted to leave out the zone's centre, so states at a band's very edge aren't sampled; a negative barrier means that the Fermi level lies in the band, and its size is rough", "VASP supplied the band edges' small steps from the k-mesh to the true extrema, and the spin–orbit shift", "the search could add or remove outer atoms, so the element that meets the contact needn't be the one that usually ends this face"], "electron_barrier_eV": 1.39, "hole_barrier_eV": 1.52, "hse06_band_gap_eV": 2.91, "interface_energy_J_per_m2": 1.14, "interface_energy_with_no_reservoir_J_per_m2": 1.51, "values_are": "means over the cells", "cells_without_a_result": 0, "barrier_standard_error_eV": 0.27, "barrier_standard_error_is": "from the 0.27 eV by which such a contact's cells usually scatter", "chemical_potentials_against_the_elements_eV": {"Si": -0.36, "C": -0.36, "V": 0.02, "Au": 0.02}, "cells": [{"contact_face": "(001)", "contact_strains_percent": [-3.2, -3.8], "area_angstrom2": 57.4, "formula": "C63Au33Si70V17", "electron_barrier_eV": 1.39, "hole_barrier_eV": 1.52, "interface_energy_J_per_m2": 1.14, "rough_electron_barrier_at_the_opposite_face_eV": 0.97, "k_mesh": [4, 4, 1], "largest_force_eV_per_angstrom": 0.112, "relaxation_settled": true, "thickest_mixed_layer_angstrom": 0.0, "contact_atoms": 50, "contact_atoms_over_3.6_angstrom_from_the_semiconductors": 36, "structure_from_the_learned_potential": {"lattice_angstrom": [[-1.538, 7.993, 0.0], [-6.153, -5.329, 0.0], [-0.215, 0.025, 39.08]], "species": ["V", "V", "V", "Au", "Au", "Au", "Au", "Au", "Au", "V", "V", "V", "V", "Au", "Au", "Si", "Si", "Si", "Si", "Si", "Si", "Si", "C", "C", "C", "C", "C", "C", "C", "Si", "Si", "Si", "Si", "Si", "Si", "Si", "C", "C", "C", "C", "C", "C", "C", "Si", "Si", "Si", "Si", "Si", "Si", "Si", "C", "C", "C", "C", "C", "C", "C", "Si", "Si", "Si", "Si", "Si", "Si", "Si", "C", "C", "C", "C", "C", "C", "C", "Si", "Si", "Si", "Si", "Si", "Si", "Si", "C", "C", "C", "C", "C", "C", "C", "Si", "Si", "Si", "Si", "Si", "Si", "Si", "C", "C", "C", "C", "C", "C", "C", "Si", "Si", "Si", "Si", "Si", "Si", "Si", "C", "C", "C", "C", "C", "C", "C", "Si", "Si", "Si", "Si", "Si", "Si", "Si", "C", "C", "C", "C", "C", "C", "C", "Si", "Si", "Si", "Si", "Si", "Si", "Si", "C", "C", "C", "C", "C", "C", "C", "Si", "Si", "Si", "Si", "Si", "Si", "Si", "Au", "Au", "Au", "Au", "Au", "Au", "Au", "V", "Au", "Au", "Au", "Au", "Au", "Au", "V", "V", "V", "Au", "Au", "Au", "Au", "Au", "Au", "V", "V", "V", "V", "V", "V", "Au", "Au", "Au", "Au", "Au", "Au"], "cartesian_positions_angstrom": [[-2.675, 2.806, -16.415], [-4.285, -1.561, -16.565], [-7.461, 1.931, -16.531], [-5.658, 3.799, -16.148], [-2.247, 0.154, -16.152], [-6.829, -0.709, -16.261], [-4.839, 1.15, -16.037], [-3.38, 5.375, -15.954], [-6.558, -3.358, -15.116], [-2.979, 1.836, -14.02], [-6.284, 1.937, -13.959], [-1.636, 4.294, -13.911], [-4.442, 3.795, -13.858], [-4.688, -0.602, -13.719], [-1.603, -0.97, -13.609], [-3.364, -2.222, -12.352], [-4.644, 1.421, -12.282], [-6.197, -2.022, -12.272], [-1.322, 1.118, -12.304], [-6.416, 3.733, -12.242], [-1.35, 6.055, -12.251], [-2.88, 3.476, -12.122], [-3.108, -1.825, -10.477], [-4.61, 0.953, -10.43], [-1.522, 0.887, -10.403], [-6.158, -1.777, -10.382], [-1.524, 6.193, -10.39], [-6.186, 3.56, -10.361], [-3.047, 3.547, -10.292], [-4.615, -0.875, -9.832], [-1.555, -0.91, -9.841], [-6.163, 1.79, -9.751], [-4.633, 4.426, -9.747], [-3.057, 1.762, -9.734], [-1.513, 4.439, -9.708], [-6.16, -3.547, -9.706], [-4.61, -0.879, -7.918], [-1.547, -0.9, -7.924], [-6.157, 1.778, -7.875], [-4.618, 4.44, -7.871], [-3.074, 1.767, -7.861], [-1.529, 4.442, -7.846], [-6.162, -3.55, -7.846], [-3.074, -0.011, -7.248], [-1.552, 7.986, -7.243], [-4.616, -2.656, -7.241], [-3.079, 5.33, -7.24], [-6.142, 0.003, -7.235], [-4.617, 2.662, -7.231], [-1.542, 2.663, -7.212], [-4.615, -2.661, -5.349], [-6.146, -0.001, -5.344], [-3.076, -0.006, -5.352], [-4.616, 2.664, -5.343], [-0.006, -0.006, -5.35], [-1.542, 2.663, -5.332], [-3.076, 5.332, -5.349], [-6.153, -3.554, -4.719], [-1.537, 4.442, -4.717], [-4.611, -0.89, -4.714], [-6.155, 1.776, -4.717], [-1.54, -0.89, -4.716], [-3.079, 1.772, -4.716], [-4.614, 4.443, -4.718], [-6.153, -3.553, -2.831], [-1.538, 4.441, -2.831], [-4.615, -0.888, -2.831], [-6.153, 1.776, -2.831], [-1.538, -0.888, -2.831], [-3.077, 1.776, -2.831], [-4.615, 4.441, -2.831], [-1.538, 0.888, -2.204], [-3.077, 3.553, -2.204], [-6.153, -1.776, -2.204], [-1.538, 6.217, -2.204], [-3.077, -1.776, -2.204], [-4.615, 0.888, -2.204], [-6.153, 3.553, -2.204], [-1.538, 0.888, -0.317], [-3.077, 3.553, -0.317], [-6.153, -1.776, -0.317], [-1.538, 6.217, -0.317], [-3.077, -1.776, -0.317], [-4.615, 0.888, -0.317], [-6.153, 3.553, -0.317], [-4.615, -2.664, 0.314], [-6.153, 0.0, 0.314], [-3.077, 0.0, 0.314], [-4.615, 2.664, 0.314], [0.0, 0.0, 0.314], [-1.538, 2.664, 0.314], [-3.077, 5.329, 0.314], [-4.615, -2.664, 2.206], [-6.153, 0.0, 2.206], [-3.077, 0.0, 2.206], [-4.615, 2.664, 2.206], [0.0, 0.0, 2.206], [-1.538, 2.664, 2.206], [-3.077, 5.329, 2.206], [-1.538, 0.888, 2.831], [-3.077, 3.553, 2.831], [-6.153, -1.776, 2.831], [-1.538, 6.217, 2.831], [-3.077, -1.776, 2.831], [-4.615, 0.888, 2.831], [-6.153, 3.553, 2.831], [-1.538, 0.89, 4.723], [-3.076, 3.551, 4.719], [-6.151, -1.777, 4.721], [-1.538, 6.214, 4.724], [-3.077, -1.778, 4.72], [-4.614, 0.888, 4.722], [-6.153, 3.552, 4.723], [-6.154, -3.552, 5.349], [-1.539, 4.435, 5.347], [-4.614, -0.889, 5.343], [-6.154, 1.775, 5.346], [-1.539, -0.888, 5.344], [-3.076, 1.779, 5.349], [-4.613, 4.439, 5.343], [-4.615, -0.887, 7.23], [-1.539, -0.884, 7.236], [-6.154, 1.778, 7.238], [-4.614, 4.443, 7.234], [-3.079, 1.782, 7.248], [-6.153, -3.55, 7.248], [-1.538, 4.436, 7.247], [-3.079, 0.001, 7.858], [-4.609, -2.66, 7.858], [-6.15, 0.002, 7.855], [-1.539, 7.994, 7.865], [-4.622, 2.67, 7.867], [-3.078, 5.333, 7.861], [-1.539, 2.659, 7.884], [-3.082, 0.0, 9.749], [-6.15, -0.001, 9.748], [-4.6, -2.658, 9.751], [-0.005, 0.0, 9.767], [-3.07, 5.335, 9.761], [-4.632, 2.673, 9.772], [-1.539, 2.647, 9.818], [-4.614, -0.883, 10.389], [-6.168, 1.767, 10.402], [-3.106, 1.763, 10.409], [-6.12, -3.556, 10.404], [-1.55, -0.879, 10.413], [-4.6, 4.453, 10.416], [-1.533, 4.444, 10.39], [-3.721, 1.634, 12.737], [-5.423, -3.589, 12.717], [-4.69, -0.937, 12.77], [-1.711, -0.758, 12.807], [-1.446, 4.56, 12.755], [-6.505, 1.734, 12.825], [-4.221, 4.432, 12.847], [-1.475, 2.133, 13.813], [-2.998, 0.116, 15.215], [-5.032, -1.693, 15.419], [-6.076, 3.662, 15.29], [-3.537, 2.793, 15.428], [-1.951, 7.187, 15.368], [-1.446, 4.524, 15.438], [-3.989, 5.403, 15.85], [-0.888, 1.78, 15.868], [-5.514, 0.945, 15.783], [-0.542, 3.553, 17.964], [-2.06, -0.83, 17.875], [-5.156, 2.698, 17.903], [-2.581, 1.823, 18.092], [-4.107, -2.604, 18.066], [-1.021, 6.246, 18.028], [0.008, 0.914, 17.837], [-3.134, 4.507, 17.716], [-4.64, 0.062, 17.599], [-1.826, 3.027, 20.731], [-3.363, -1.438, 20.76], [-6.475, 2.115, 20.688], [-5.429, -3.218, 20.501], [-2.343, 5.657, 20.42], [-3.873, 1.237, 20.483], [-1.285, 0.382, 20.333], [-4.355, 3.904, 20.353], [-5.862, -0.523, 20.265]]}, "structure_relaxed_in_r2scan": {"lattice_angstrom": [[-1.538, 7.993, 0.0], [-6.153, -5.329, 0.0], [0.147, 0.279, 39.057]], "species": ["V", "V", "V", "Au", "Au", "Au", "Au", "Au", "Au", "V", "V", "V", "V", "Au", "Au", "Si", "Si", "Si", "Si", "Si", "Si", "Si", "C", "C", "C", "C", "C", "C", "C", "Si", "Si", "Si", "Si", "Si", "Si", "Si", "C", "C", "C", "C", "C", "C", "C", "Si", "Si", "Si", "Si", "Si", "Si", "Si", "C", "C", "C", "C", "C", "C", "C", "Si", "Si", "Si", "Si", "Si", "Si", "Si", "C", "C", "C", "C", "C", "C", "C", "Si", "Si", "Si", "Si", "Si", "Si", "Si", "C", "C", "C", "C", "C", "C", "C", "Si", "Si", "Si", "Si", "Si", "Si", "Si", "C", "C", "C", "C", "C", "C", "C", "Si", "Si", "Si", "Si", "Si", "Si", "Si", "C", "C", "C", "C", "C", "C", "C", "Si", "Si", "Si", "Si", "Si", "Si", "Si", "C", "C", "C", "C", "C", "C", "C", "Si", "Si", "Si", "Si", "Si", "Si", "Si", "C", "C", "C", "C", "C", "C", "C", "Si", "Si", "Si", "Si", "Si", "Si", "Si", "Au", "Au", "Au", "Au", "Au", "Au", "Au", "V", "Au", "Au", "Au", "Au", "Au", "Au", "V", "V", "V", "Au", "Au", "Au", "Au", "Au", "Au", "V", "V", "V", "V", "V", "V", "Au", "Au", "Au", "Au", "Au", "Au"], "cartesian_positions_angstrom": [[-3.049, 2.843, -16.219], [-4.563, -1.652, -16.517], [-7.664, 1.916, -16.481], [-5.757, 3.716, -16.078], [-2.481, 0.104, -16.208], [-7.099, -0.742, -16.402], [-5.088, 1.026, -15.977], [-3.605, 5.414, -15.915], [-6.742, -3.333, -15.492], [-3.09, 1.606, -14.008], [-6.27, 1.987, -13.892], [-1.72, 4.42, -13.95], [-4.385, 3.715, -13.849], [-4.849, -0.627, -13.662], [-1.511, -0.904, -13.675], [-3.325, -2.182, -12.4], [-4.678, 1.434, -12.23], [-6.273, -2.04, -12.276], [-1.388, 1.107, -12.274], [-6.36, 3.756, -12.219], [-1.322, 6.083, -12.246], [-2.848, 3.388, -12.139], [-3.107, -1.82, -10.494], [-4.624, 0.953, -10.396], [-1.526, 0.882, -10.387], [-6.174, -1.784, -10.381], [-1.527, 6.191, -10.38], [-6.187, 3.565, -10.34], [-3.051, 3.531, -10.306], [-4.623, -0.882, -9.841], [-1.556, -0.915, -9.842], [-6.174, 1.794, -9.734], [-4.628, 4.43, -9.762], [-3.061, 1.762, -9.721], [-1.526, 4.433, -9.717], [-6.164, -3.548, -9.701], [-4.614, -0.883, -7.917], [-1.547, -0.901, -7.916], [-6.163, 1.778, -7.858], [-4.617, 4.441, -7.875], [-3.078, 1.77, -7.85], [-1.534, 4.442, -7.844], [-6.164, -3.549, -7.836], [-3.078, -0.01, -7.253], [-1.553, 7.986, -7.238], [-4.615, -2.656, -7.244], [-3.081, 5.331, -7.24], [-6.145, -0.0, -7.236], [-4.621, 2.665, -7.234], [-1.545, 2.665, -7.211], [-4.617, -2.66, -5.349], [-6.15, -0.003, -5.344], [-3.075, -0.007, -5.354], [-4.621, 2.664, -5.345], [-0.006, -0.003, -5.345], [-1.542, 2.665, -5.328], [-3.08, 5.328, -5.346], [-6.154, -3.553, -4.718], [-1.54, 4.443, -4.716], [-4.613, -0.888, -4.717], [-6.157, 1.774, -4.718], [-1.54, -0.891, -4.716], [-3.082, 1.773, -4.718], [-4.619, 4.44, -4.719], [-6.153, -3.553, -2.831], [-1.538, 4.441, -2.831], [-4.615, -0.888, -2.831], [-6.153, 1.776, -2.831], [-1.538, -0.888, -2.831], [-3.077, 1.776, -2.831], [-4.615, 4.441, -2.831], [-1.538, 0.888, -2.204], [-3.077, 3.553, -2.204], [-6.153, -1.776, -2.204], [-1.538, 6.217, -2.204], [-3.077, -1.776, -2.204], [-4.615, 0.888, -2.204], [-6.153, 3.553, -2.204], [-1.538, 0.888, -0.317], [-3.077, 3.553, -0.317], [-6.153, -1.776, -0.317], [-1.538, 6.217, -0.317], [-3.077, -1.776, -0.317], [-4.615, 0.888, -0.317], [-6.153, 3.553, -0.317], [-4.615, -2.664, 0.314], [-6.153, 0.0, 0.314], [-3.077, 0.0, 0.314], [-4.615, 2.664, 0.314], [0.0, 0.0, 0.314], [-1.538, 2.664, 0.314], [-3.077, 5.329, 0.314], [-4.615, -2.664, 2.206], [-6.153, 0.0, 2.206], [-3.077, 0.0, 2.206], [-4.615, 2.664, 2.206], [0.0, 0.0, 2.206], [-1.538, 2.664, 2.206], [-3.077, 5.329, 2.206], [-1.538, 0.888, 2.831], [-3.077, 3.553, 2.831], [-6.153, -1.776, 2.831], [-1.538, 6.217, 2.831], [-3.077, -1.776, 2.831], [-4.615, 0.888, 2.831], [-6.153, 3.553, 2.831], [-1.538, 0.888, 4.717], [-3.076, 3.552, 4.717], [-6.153, -1.775, 4.718], [-1.538, 6.215, 4.717], [-3.075, -1.776, 4.714], [-4.614, 0.89, 4.717], [-6.156, 3.554, 4.717], [-6.156, -3.552, 5.351], [-1.538, 4.438, 5.351], [-4.612, -0.888, 5.344], [-6.154, 1.776, 5.346], [-1.537, -0.889, 5.345], [-3.075, 1.777, 5.349], [-4.615, 4.44, 5.343], [-4.612, -0.889, 7.228], [-1.538, -0.889, 7.229], [-6.155, 1.775, 7.231], [-4.613, 4.44, 7.225], [-3.075, 1.78, 7.238], [-6.154, -3.552, 7.242], [-1.538, 4.436, 7.242], [-3.075, 0.0, 7.863], [-4.608, -2.664, 7.863], [-6.15, -0.002, 7.862], [-1.54, 7.99, 7.868], [-4.619, 2.667, 7.863], [-3.079, 5.329, 7.866], [-1.539, 2.661, 7.888], [-3.078, 0.0, 9.753], [-6.15, -0.002, 9.755], [-4.604, -2.663, 9.756], [-0.009, -0.004, 9.766], [-3.078, 5.332, 9.755], [-4.628, 2.668, 9.757], [-1.545, 2.658, 9.812], [-4.613, -0.888, 10.394], [-6.16, 1.769, 10.391], [-3.104, 1.764, 10.41], [-6.139, -3.557, 10.402], [-1.55, -0.89, 10.411], [-4.604, 4.443, 10.415], [-1.541, 4.451, 10.404], [-3.638, 1.618, 12.744], [-5.525, -3.52, 12.698], [-4.655, -0.927, 12.776], [-1.67, -0.822, 12.787], [-1.474, 4.68, 12.756], [-6.432, 1.831, 12.784], [-4.296, 4.313, 12.808], [-1.474, 2.29, 13.96], [-3.069, 0.071, 15.172], [-5.104, -1.716, 15.438], [-6.122, 3.626, 15.211], [-3.591, 2.778, 15.483], [-2.014, 7.162, 15.343], [-1.522, 4.534, 15.483], [-4.058, 5.389, 15.869], [-0.942, 1.732, 15.765], [-5.568, 0.918, 15.706], [-0.509, 3.525, 17.945], [-2.034, -0.844, 17.85], [-5.135, 2.684, 17.88], [-2.541, 1.814, 18.13], [-4.064, -2.618, 18.101], [-0.981, 6.229, 17.948], [0.047, 0.936, 17.743], [-3.095, 4.471, 17.78], [-4.587, 0.066, 17.576], [-1.589, 2.85, 20.835], [-3.127, -1.575, 20.668], [-6.25, 1.956, 20.642], [-5.23, -3.354, 20.572], [-2.132, 5.511, 20.332], [-3.666, 1.128, 20.564], [-1.067, 0.22, 20.21], [-4.162, 3.771, 20.322], [-5.604, -0.666, 20.15]]}}], "notes_on_the_results": {"notes": ["the search could add or remove atoms at the chemical potentials given, as if from a reservoir, and the interface energy includes what that gained; had the two crystals been their only source, with pure elements left over, the same cells would give 1.51 J/m², or less if those elements reacted in turn"]}, "run_times": ["structure search with the learned potential PET-MAD, 2 runs (183 to 221 atoms): 995 to 1,446 s each on 16 vCPUs (AMD EPYC).", "r²SCAN relaxation in our DFT code (183 atoms): 1,223 s on 16 vCPUs (AMD EPYC).", "r²SCAN single point in our DFT code (183 atoms): 3,616 s on 16 vCPUs (Intel Xeon)."]}